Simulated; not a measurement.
{"formula": "MnP2O7", "space_group": "P2_1", "property": "lattice thermal conductivity", "of": {"temperature_K": 300}, "method": {"name": "the phonons' Boltzmann equation with three-phonon, four-phonon and isotope scattering but none by spins, and wave-like tunnelling between branches, on forces from r²SCAN+U", "program": "The DFT code, phono3py 4.13 and FourPhonon 1.3, with our own scripts for the force constants", "known_error": "In our test of r²SCAN near 300 K on 44 crystals that are bonded in three dimensions, it lay typically 13% above single crystals' measured values and 50% above polycrystals', and one in ten was off by a factor of 2. None of those was a metal or a magnet, or held hydrogen."}, "notes": ["The crystal is taken as perfectly ordered, and any mixing of its elements on one kind of site, as in a solid solution, would usually lower the conductivity, and greatly if their masses differ widely.", "The conductivity is a mean over directions, for the perfect lattice as it is at 0 K, whether or not that survives to this temperature.", "The force constants were fitted to the forces in 70 randomly displaced supercells, with Born charges found by perturbation theory with PBEsol+U, on the crystal as relaxed in that, with a U of 3.9 eV on Mn.", "The forces are those of the antiferromagnetic state that was calculated, at 0 K. Heat that the spins carry is left out, and so is their scattering of phonons. That scattering would lower the lattice's part, above all where the spins are disordered. In our test at 300 K, MnF₂, MnO and MnTe, and NiO and Fe₂O₃ with a U, came out at 0.7 to 1.4 times their measured conductivities, but Cr₂O₃ at 3.4 times.", "The strongest bonds set the cubic forces' share, which says little of a loosely held atom.", "The carriers' medians are weighted by the heat that each mode carries, and that of the free path needn't be the product of the other two. These medians follow whichever modes still carry the heat, so more scattering can raise them.", "Branches are counted from the lowest at each wavevector.", "The phonons' mesh has 315 wavevectors, and a listed mode's share of the heat is that of all its equivalent wavevectors together. The modes nearest Γ also stand for the longer waves that the mesh misses, so their shares, and those of the lowest frequencies, depend on the mesh. The four-phonon rates are sampled at random, so the lifetime and share of a mode that is scattered mostly that way can be far off.", "Tunnelling between branches is in the conductivity, and is left out of the shares of the heat and of the medians.", "An element's sites are numbered in the order in which the structure lists them.", "The heat capacity and the diffusivity too are the vibrations' alone.", "Wavevectors q are in the reciprocal axes of the conventional cell.", "The remaining notes are on the crystal's structure and ground state.", "A real form can lie above another if it is made at high pressure or temperature. DFT can also misrank two forms, as r²SCAN puts rutile above anatase, and hcp Co above bcc.", "In our tests on oxides, the gap in r²SCAN with a U missed measured ones by 0.5 eV on average, and was about as often too wide as too narrow.", "r²SCAN+U can choose the wrong magnetic order, or give one to a crystal that really has none."], "caution": "The crystal's structure or ground state is in some doubt; see the notes after the results.", "values": {"conductivity_W_per_m_K": 5.2, "conductivity_by_axis_W_per_m_K": {"a": 6.9, "b": 3.9, "c": 5.6}, "principal_conductivities_W_per_m_K": [3.9, 4.1, 7.5], "isotopically_pure_conductivity_W_per_m_K": 5.2, "conductivity_in_100_nm_grains_W_per_m_K": 3.7, "conductivity_by_axis_within_one_100_nm_grain_W_per_m_K": {"a": 4.9, "b": 2.9, "c": 3.6}, "frequency_below_which_heat_is_carried_in_100_nm_grains_cm-1": {"50%": 100, "90%": 307}, "percent_of_heat_by_the_lowest_three_branches_in_100_nm_grains": 53, "lattice_thermal_diffusivity_mm2_per_s": 2.4, "isochoric_heat_capacity_MJ_per_m3_K": 2.15, "heat_carriers": {"median_free_path_nm": 29, "median_speed_km_per_s": 3.5, "median_lifetime_ps": 7.6, "percent_of_heat_capacity_that_carries_half_the_heat": 0.82}, "frequency_below_which_heat_is_carried_cm-1": {"50%": 76, "90%": 257}, "percent_of_heat_by_frequency_cm-1": {"0 to 50": 25, "50 to 100": 38, "100 to 150": 16, "150 to 200": 7, "200 to 250": 3, "250 to 300": 3, "300 to 350": 2, "over 350": 5}, "percent_of_heat_by_branch": {"1": 19, "2": 28, "3": 19, "4": 5, "5": 5, "6": 4, "7 to 60": 20}, "modes_that_carry_the_most_heat": [{"branch": 2, "at": "q = (0, 0, 1/7)", "equivalent_wavevectors": 2, "frequency_cm-1": 38, "speed_km_per_s": 5.2, "lifetime_ps": 42, "percent_of_heat": 4.0}, {"branch": 3, "at": "q = (1/9, 0, 0)", "equivalent_wavevectors": 2, "frequency_cm-1": 59, "speed_km_per_s": 7.3, "lifetime_ps": 17, "percent_of_heat": 3.8}, {"branch": 2, "at": "q = (0, 1/5, 0)", "equivalent_wavevectors": 2, "frequency_cm-1": 50, "speed_km_per_s": 5.5, "lifetime_ps": 22, "percent_of_heat": 3.2}, {"branch": 2, "at": "q = (1/9, 0, 0)", "equivalent_wavevectors": 2, "frequency_cm-1": 36, "speed_km_per_s": 4.9, "lifetime_ps": 31, "percent_of_heat": 3.1}, {"branch": 2, "at": "q = (1/9, 0, −1/7)", "equivalent_wavevectors": 2, "frequency_cm-1": 53, "speed_km_per_s": 5.3, "lifetime_ps": 25, "percent_of_heat": 2.9}, {"branch": 2, "at": "q = (1/9, 1/5, 0)", "equivalent_wavevectors": 4, "frequency_cm-1": 51, "speed_km_per_s": 4.6, "lifetime_ps": 18, "percent_of_heat": 2.8}, {"branch": 1, "at": "q = (0, 0, 1/7)", "equivalent_wavevectors": 2, "frequency_cm-1": 26, "speed_km_per_s": 3.8, "lifetime_ps": 53, "percent_of_heat": 2.7}, {"branch": 3, "at": "q = (0, 0, 1/7)", "equivalent_wavevectors": 2, "frequency_cm-1": 47, "speed_km_per_s": 6.5, "lifetime_ps": 17, "percent_of_heat": 2.6}], "heat_capacity_weighted_anharmonic_linewidth_percent_of_frequency": 1.4, "cubic_forces_at_classical_thermal_displacements_percent_of_harmonic": 13, "four_phonon_percent_of_heat_carrying_phonons_scattering": 19, "tunnelling_percent_of_conductivity": 6}, "structure": {"cell": {"a": 4.697, "b": 7.716, "c": 6.842, "beta": 106.19}, "sites": [["Mn", "2a", 0.2205, 0, 0.229], ["P", "2a", 0.2253, 0.7344, 0.6035], ["P", "2a", 0.391, 0.3186, 0.0066], ["O", "2a", 0.0521, 0.1889, 0.3341], ["O", "2a", 0.1306, 0.8382, 0.4092], ["O", "2a", 0.1516, 0.4548, 0.9574], ["O", "2a", 0.2794, 0.1342, 0.0156], ["O", "2a", 0.4082, 0.8158, 0.1341], ["O", "2a", 0.4142, 0.5746, 0.5943], ["O", "2a", 0.4173, 0.866, 0.7683]], "relaxed_in": "r²SCAN+U (U = 1.7 eV on Mn)", "starting_structure": "a calculated one from the Materials Project"}, "ground_state": {"method": "r²SCAN+U", "program": "dft", "energy_above_hull_meV_per_atom": 10, "magnetic_order": "antiferromagnetic"}, "notes_on_the_results": {"notes": ["The direction of the lowest principal value lies along b.", "The conductivity would be 29% higher without four-phonon scattering, and 2% lower in the relaxation-time approximation.", "Our own correction for the longest sound waves, which phono3py's mesh samples poorly, gives 16% of the conductivity.", "The grains' walls are taken to scatter every phonon. The conductivity in grains includes 0.33 W/(m K) of tunnelling, which was calculated again with the walls' scattering added to the modes' widths. The values by axis within one grain include tunnelling.", "Tunnelling isn't calculated again for the mean values without four-phonon scattering and with one isotope of each element, but is held at 0.32 W/(m K).", "By the fitted force constants, the lowest optical mode at Γ is 80 cm⁻¹, with 68% of its kinetic energy on O (18% on O2 and 17% on O5) and 26% on P (14% on P2 and 12% on P1); and the lowest mode of the waves that double the cell, at q = (0, 1/2, 0), is 67 cm⁻¹, with 68% of its kinetic energy on O (18% on O5 and 11% on O3), 19% on P (10% on P2) and 14% on Mn. A mode can be low because its atoms are heavy, so these shares needn't show which atom is held most loosely.", "A separate calculation of its harmonic spectrum, by frozen waves, found no imaginary mode at its own wavevectors.", "The remaining notes are on the crystal's structure and ground state.", "The crystal lies 10 meV per atom above another structure of this formula, one from the Materials Project in space group P-1."]}, "run_times": {"this_property": ["Drawing of randomly displaced supercells: 5 s on 4 vCPUs (AMD EPYC).", "r²SCAN+U single point, 74 runs (spin-polarised): from 14 s (120 atoms, 3 k-points) to 2.4 min (200 atoms, 6 k-points) on 16 vCPUs, summing to 54 min.", "PBEsol+U single point, 2 runs (40 atoms, spin-polarised): 16 s (24 k-points) and 29 s (84 k-points) on 16 vCPUs (Intel Xeon).", "PBEsol+U relaxation (40 atoms, 24 k-points, spin-polarised, 7 steps): 49 s on 16 vCPUs (Intel Xeon).", "PBEsol+U single point with band energies, 3 runs (40 atoms, 84 k-points, spin-polarised): from 31 s (bands at 10 k-points) to 84 s (bands at 53 k-points) on 16 vCPUs (Intel Xeon), summing to 3.3 min.", "PBEsol+U DFPT permittivity and Born charges with their ground state (40 atoms, 30 k-points, further k-points of its own for the field's response, spin-polarised): 2.2 min on 16 vCPUs (Intel Xeon).", "phono3py and FourPhonon, phonon Boltzmann transport with three-phonon scattering and randomly sampled four-phonon processes, after a fit of force constants to given forces (20 atoms, 315 three-phonon q-points): 11 min on 16 vCPUs (Intel Xeon).", "Together these used 19 vCPU-hours."]}}